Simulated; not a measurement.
{"formula": "V5Sb4", "space_group": "I4/m", "property": "magnetic ordering temperature, exchange couplings and magnons", "method": {"name": "r²SCAN linear response, with a classical Monte Carlo", "program": "The DFT code and UppASD 6.0.2"}, "notes": ["The spins are turned slightly, with all the electrons free to relax, and the energy is mapped on E = −Σ J e·e over pairs of unit vectors, so a positive J favours parallel spins.", "In a ferrimagnet the Curie–Weiss temperature describes only the susceptibility far above the transition, and says little about the transition itself.", "The Curie–Weiss temperature is much rougher than an ordering temperature, and can have the wrong sign where couplings compete.", "A coupling's neighbours are the number of such pairs that an atom of its first site has, on average.", "An element's sites are numbered as they come in the structure.", "The values leave out spin–orbit coupling.", "The remaining notes are on the crystal's structure and ground state.", "r²SCAN can give a metal moments that are too large, or that the real one lacks, and can choose the wrong order.", "r²SCAN's large moments on V made several metals' volumes over 5% too large in our tests."], "structure": {"cell": {"a": 10.223, "c": 3.531}, "sites": [["V", "2a", 0, 0, 0], ["V", "8h", 0.31, 0.3916, 0], ["Sb", "8h", 0.0695, 0.2779, 0]], "relaxed_in": "r²SCAN", "starting_structure": "a calculated one from the Materials Project"}, "values": {"curie_temperature_K": 1000, "mean_field_temperature_K": 1700, "curie_weiss_temperature_K": -773, "model_keeps_the_order": true, "magnon_bandwidth_meV": 761, "spin_wave_stiffness_meV_Å2": 997, "exchange_stiffness_pJ_per_m": 12, "mean_spins_with_what_they_induce_μB": {"V1": 1.73, "V2": 1.87}, "chief_couplings": [{"pair": "V1–V2", "distance_Å": 2.85, "neighbours": 8, "spins": "opposed", "J_meV": -98.9}, {"pair": "V2–V2", "distance_Å": 3.16, "neighbours": 2, "spins": "parallel", "J_meV": 23.2}, {"pair": "V2–V2", "distance_Å": 3.53, "neighbours": 2, "spins": "parallel", "J_meV": -13.2}, {"pair": "V2–V2", "distance_Å": 3.61, "neighbours": 2, "spins": "parallel", "J_meV": 2.9}, {"pair": "V2–V2", "distance_Å": 4.47, "neighbours": 1, "spins": "parallel", "J_meV": -12.3}, {"pair": "V2–V2", "distance_Å": 4.74, "neighbours": 4, "spins": "parallel", "J_meV": 11.1}, {"pair": "V2–V2", "distance_Å": 5.07, "neighbours": 4, "spins": "parallel", "J_meV": 15.1}, {"pair": "V1–V1", "distance_Å": 3.53, "neighbours": 2, "spins": "parallel", "J_meV": -32.6}]}, "ground_state": {"method": "r²SCAN", "program": "dft", "energy_above_hull_meV_per_atom": 65, "magnetic_order": "ferrimagnetic"}, "notes_on_the_results": {"notes": ["In this calculation it is a metal.", "All of one atom's couplings add up to: V1 +713, V2 +335 meV. In such a sum each counts as positive where it favours this order. The model fades them out between 12 and 24 Å, and each sum is of the faded ones, though the chief couplings are given whole. In the model, parallel spins lie 315 meV per spin above this order, with the structure held.", "In the model this order is stable against every small turn, so no spiral, canting or other order lies lower.", "The magnons are from linear spin-wave theory without anisotropy. Their stiffness is the geometric mean of three principal values that run from 840 to 1100 meV Å². The higher magnons would be broadened by the electrons' spin flips.", "The response is on a k-mesh of 648 points, with a smearing of 0.1 eV.", "A metal's distant couplings converge slowly. In our test on 142 metals of up to 16 atoms, by the force theorem, a k-mesh 1.5 times as fine, with the couplings faded out by 36 Å, changed the mean-field temperature by a median 1%. It changed those stiffnesses and magnon speeds that we would give as values by a median 3%, and one in ten by over 14%, and it reversed the order's stability against small turns in 9 of the metals."]}, "run_times": {"this_property": ["r²SCAN single point (9 atoms, 81 k-points, spin-polarised, light settings): 7 s on 4 vCPUs (AMD EPYC).", "r²SCAN single point with exchange couplings (9 atoms, 648 k-points, spin-polarised): 15 min on 8 vCPUs (Intel Xeon).", "UppASD, classical Heisenberg Monte Carlo temperature scan with the model's ground state and spin waves (5 spins and 3,954 couplings per cell, supercells of some thousands of spins): 7.5 min on 4 vCPUs (Intel Xeon).", "Together these used 2.5 vCPU-hours."]}}